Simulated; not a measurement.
{"material": "amorphous Si₇₇P₂₃ oxide", "family": "silicate glasses and oxynitrides", "design": {"base": "Si", "second": "P", "second_percent": 23, "third": null, "third_percent": 0, "fourth": null, "fourth_percent": 0, "nitrogen": 0}, "nominal_atomic_percent": {"O": 67.9, "P": 7.38, "Si": 24.72}, "method": "One cell of this glass, which learned potentials quenched from the melt and DFT then relaxed. One cell's values scatter about the glass's. Springs kept the hot anions from pairing. So fast a quench leaves more disorder than a real glass has, and the composition may really crystallise or unmix. VASP then calculated the cells in r²SCAN+rVV10 at one k-point, without spin. A cell counts as relaxed if no force is over 0.15 eV/Å. A learned potential proposes how the ions follow a strain or a field, and directions in which it slides are pinned. That can leave one cell's modulus a fifth too high. The moduli are Voigt's averages, an upper bound. Neighbours are counted within 1.32 times the cation's usual distance to its three nearest anions, and their means are over the cations. The mean bond length averages each kind of bond's median. The formation energy is from the elements' crystals and molecules, whose runs had their own cutoff and k-meshes, with no correction. The electrons' responses are plain r²SCAN's. The spectrum is of independent electrons on a finer mesh, with the empty bands raised by HSE06's shift. Tauc's line is fitted where α is 30,000 to 200,000 per cm, and no gap is given where it ends well below the cells' lowest transitions. The index is at 633 nm, from ε∞ in a finite field, with that spectrum's dispersion.", "check_against_measurements": {"summary": "Against measurements on dense films and bulk glasses of oxides and oxynitrides, this method's mean error, and its root-mean-square error in a change, were: density 1% low and 5% (45 cases); Young's modulus 18% low and 21% (29 cases); index 1% high and 3% (34 cases); dielectric constant κ 3% low and 37% (76 cases); Tauc gap 13% low and 23% (31 cases, and 1 with no value). Over amorphous materials of all sorts, they were 1% high and 2% for 50 bond lengths, and 1% high and 13% for 53 coordination numbers. No formation energy or thermal conductivity was compared.", "properties": {"density": {"bar": "met", "least_change_taken_as_resolved": "12%"}, "Young's modulus": {"bar": "missed, with an error in a change of 21% (23% among films), against a bar of 11% and 64% for predicting no change", "least_change_taken_as_resolved": "26%"}, "refractive index": {"bar": "missed, with an error in a change of 4.1% among films, against a bar of 3.5% and 19% for predicting no change", "least_change_taken_as_resolved": "7%"}, "dielectric constant κ": {"bar": "missed, with an error in a change of 37% (45% among films), against a bar of 15% and 90% for predicting no change", "least_change_taken_as_resolved": "57%"}, "Tauc gap": {"bar": "missed, with an error in a change of 23%, against a bar of 9% and 39% for predicting no change", "least_change_taken_as_resolved": "26%"}, "mean bond length": {"bar": "missed, with an error in a change of 2.7% among films, against a bar of 2% and 22% for predicting no change", "least_change_taken_as_resolved": "4%"}, "mean coordination number": {"bar": "missed, with an error in a change of 13% (15% among films), against a bar of 10% and 69% for predicting no change", "least_change_taken_as_resolved": "17%"}}}, "atoms_in_the_cell": {"O": 70, "P": 8, "Si": 25}, "density_g_per_cm3": 2.517, "youngs_modulus_gpa": 75.277, "mean_coordination": 4.03, "mean_bond_length_angstrom": 1.606, "formation_energy_ev_per_atom": -2.774, "static_dielectric_constant": 4.386, "refractive_index": 1.522, "tauc_gap_ev": 7.93, "bulk_modulus_gpa": 41.737, "shear_modulus_gpa": 31.381, "electronic_dielectric_constant": 2.29, "hse06_gap_between_levels_at_gamma_ev": 6.453, "failures": [], "structure_from_the_learned_potential": {"cubic_cell_side_angstrom": 11.086, "positions_angstrom": {"O": [[9.047, 7.894, 8.153], [2.17, 10.598, 9.178], [8.602, 10.519, 2.425], [8.094, 10.227, 8.812], [8.009, 1.383, 10.619], [8.502, 1.823, 3.808], [10.344, 0.162, 4.227], [6.437, 0.816, 8.885], [2.826, 11.009, 6.478], [1.528, 1.187, 4.84], [6.564, 7.87, 9.023], [6.931, 8.408, 1.85], [0.627, 0.762, 10.827], [5.779, 0.927, 6.504], [10.685, 6.89, 11.073], [4.207, 7.32, 9.727], [3.805, 2.225, 1.933], [5.366, 1.991, 11.0], [5.645, 9.635, 3.487], [11.052, 7.149, 6.47], [5.167, 6.163, 7.685], [0.814, 2.069, 8.627], [5.606, 3.585, 6.759], [9.2, 6.803, 2.101], [2.139, 6.142, 0.307], [5.364, 7.104, 3.38], [7.516, 8.213, 4.252], [8.407, 4.022, 6.259], [3.678, 3.903, 11.069], [6.529, 5.696, 5.563], [0.321, 2.221, 2.86], [6.045, 5.599, 9.919], [10.343, 2.877, 10.446], [7.541, 4.174, 3.647], [9.021, 5.98, 4.629], [9.499, 9.052, 5.873], [6.87, 2.062, 1.926], [10.414, 4.072, 7.887], [1.537, 4.402, 9.554], [5.926, 2.339, 4.36], [3.715, 0.119, 4.171], [1.204, 10.767, 2.642], [7.827, 10.718, 4.931], [1.451, 3.908, 1.29], [4.211, 9.009, 5.524], [0.007, 7.214, 3.895], [3.654, 2.161, 5.57], [2.721, 8.626, 7.643], [7.046, 8.922, 6.755], [9.914, 0.636, 9.204], [0.184, 9.345, 7.909], [7.481, 4.032, 0.163], [4.102, 1.572, 8.262], [1.172, 8.364, 1.408], [4.851, 10.222, 7.894], [1.846, 6.298, 5.274], [1.702, 4.065, 6.866], [10.711, 4.776, 2.942], [6.665, 10.755, 0.725], [2.702, 10.337, 0.631], [1.447, 8.165, 9.874], [3.884, 4.996, 5.618], [3.164, 9.01, 2.909], [8.222, 6.395, 10.685], [8.379, 2.147, 8.045], [1.411, 8.816, 5.159], [8.062, 4.722, 8.811], [8.825, 8.845, 0.378], [1.849, 4.006, 4.096], [3.0, 1.628, 10.661]], "P": [[5.411, 6.802, 9.111], [6.306, 8.204, 3.25], [2.932, 0.849, 5.274], [0.848, 7.463, 5.189], [7.523, 5.071, 10.241], [3.985, 2.43, 0.492], [10.878, 1.663, 9.822], [5.236, 0.689, 7.997]], "Si": [[8.841, 3.665, 7.79], [8.798, 0.259, 3.81], [7.672, 8.793, 8.26], [0.553, 0.804, 3.559], [0.863, 3.688, 8.247], [9.227, 7.255, 0.542], [7.772, 9.717, 1.287], [9.978, 6.145, 3.347], [1.129, 7.373, 0.127], [7.949, 9.217, 5.47], [0.87, 3.747, 2.786], [5.276, 5.15, 6.411], [3.686, 9.644, 6.905], [8.197, 0.826, 9.083], [7.868, 4.941, 5.044], [4.122, 9.605, 4.029], [10.224, 8.388, 7.159], [2.046, 9.611, 1.913], [6.747, 1.323, 0.508], [2.153, 4.564, 11.062], [2.161, 0.268, 10.594], [2.29, 4.739, 5.49], [1.598, 9.177, 8.674], [5.306, 2.317, 5.819], [7.179, 2.629, 3.373]]}}, "structure_relaxed_by_dft": {"cubic_cell_side_angstrom": 11.095, "positions_angstrom": {"O": [[9.048, 7.895, 8.148], [2.165, 10.61, 9.18], [8.608, 10.521, 2.426], [8.103, 10.235, 8.808], [8.009, 1.383, 10.628], [8.502, 1.83, 3.804], [10.348, 0.169, 4.23], [6.444, 0.805, 8.892], [2.841, 11.021, 6.481], [1.538, 1.177, 4.843], [6.571, 7.876, 9.03], [6.937, 8.415, 1.852], [0.624, 0.76, 10.834], [5.78, 0.931, 6.517], [10.697, 6.893, 11.082], [4.214, 7.326, 9.729], [3.794, 2.198, 1.922], [5.361, 1.992, 11.009], [5.659, 9.63, 3.493], [11.065, 7.165, 6.465], [5.192, 6.176, 7.698], [0.806, 2.071, 8.643], [5.608, 3.594, 6.771], [9.207, 6.805, 2.102], [2.145, 6.151, 0.306], [5.395, 7.094, 3.385], [7.536, 8.224, 4.242], [8.404, 4.025, 6.263], [3.678, 3.898, 11.085], [6.531, 5.705, 5.569], [0.326, 2.224, 2.866], [6.06, 5.615, 9.924], [10.355, 2.87, 10.471], [7.541, 4.183, 3.648], [9.027, 5.985, 4.637], [9.503, 9.066, 5.877], [6.86, 2.066, 1.928], [10.415, 4.07, 7.901], [1.537, 4.402, 9.568], [5.93, 2.345, 4.368], [3.729, 0.122, 4.181], [1.209, 10.777, 2.651], [7.826, 10.731, 4.928], [1.454, 3.916, 1.297], [4.227, 9.022, 5.532], [11.091, 7.236, 3.902], [3.654, 2.163, 5.58], [2.723, 8.632, 7.649], [7.048, 8.928, 6.752], [9.919, 0.645, 9.216], [0.182, 9.349, 7.916], [7.475, 4.021, 0.145], [4.116, 1.569, 8.282], [1.17, 8.38, 1.407], [4.854, 10.232, 7.907], [1.828, 6.292, 5.263], [1.692, 4.069, 6.871], [10.729, 4.788, 2.96], [6.669, 10.765, 0.725], [2.703, 10.35, 0.628], [1.45, 8.173, 9.882], [3.879, 5.009, 5.64], [3.177, 9.027, 2.905], [8.239, 6.378, 10.696], [8.377, 2.15, 8.048], [1.433, 8.813, 5.153], [8.066, 4.729, 8.818], [8.827, 8.841, 0.371], [1.857, 3.996, 4.105], [3.0, 1.63, 10.66]], "P": [[5.421, 6.812, 9.12], [6.319, 8.204, 3.252], [2.94, 0.849, 5.277], [0.851, 7.471, 5.184], [7.523, 5.07, 10.244], [3.979, 2.425, 0.488], [10.886, 1.664, 9.836], [5.244, 0.686, 8.007]], "Si": [[8.841, 3.67, 7.793], [8.802, 0.263, 3.808], [7.674, 8.799, 8.259], [0.552, 0.804, 3.564], [0.86, 3.692, 8.256], [9.236, 7.252, 0.541], [7.778, 9.722, 1.283], [9.985, 6.157, 3.355], [1.133, 7.383, 0.128], [7.954, 9.228, 5.465], [0.874, 3.752, 2.795], [5.278, 5.163, 6.421], [3.691, 9.65, 6.913], [8.2, 0.828, 9.088], [7.869, 4.949, 5.048], [4.133, 9.612, 4.032], [10.231, 8.397, 7.159], [2.05, 9.624, 1.915], [6.745, 1.328, 0.509], [2.157, 4.571, 11.077], [2.162, 0.269, 10.597], [2.287, 4.742, 5.495], [1.597, 9.184, 8.68], [5.31, 2.324, 5.828], [7.178, 2.638, 3.372]]}}, "run_times": ["melt and quench on the learned potential PET-MAD-S 1.6, 3 runs (103 atoms): 3,433 to 6,116 s each on 4 vCPUs (AMD EPYC, Intel Xeon).", "r²SCAN+rVV10 relaxation in VASP, 6 runs (96 to 103 atoms): 302 to 518 s each on 16 vCPUs (AMD EPYC, Intel Xeon).", "r²SCAN response to a field in VASP, 4 runs (96 to 103 atoms): 743 to 1,644 s each on 16 vCPUs (AMD EPYC).", "r²SCAN response to a field in VASP (again, by damped steps, as the Born charges had missed their sum rule), 2 runs (103 atoms): 1,352 to 1,549 s each on 16 vCPUs (AMD EPYC).", "r²SCAN+rVV10 force constants in VASP, 4 runs (96 to 103 atoms): 463 to 589 s each on 16 vCPUs (AMD EPYC, Intel Xeon).", "r²SCAN+rVV10 elastic constants in VASP, 6 runs (96 to 103 atoms): 597 to 911 s each on 16 vCPUs (AMD EPYC).", "HSE06 levels in VASP, 4 runs (96 to 103 atoms): 113 to 162 s each on 16 vCPUs (AMD EPYC).", "r²SCAN optical spectrum in VASP, 4 runs (96 to 103 atoms): 437 to 812 s each on 16 vCPUs (AMD EPYC, Intel Xeon).", "melt and quench on the learned potential PET-MAD-S 1.6 (with VASP's single points, to correct its pressure), 3 runs (96 to 103 atoms): 4,314 to 6,406 s each on 4 vCPUs (AMD EPYC)."]}